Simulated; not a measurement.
{"series": "Knocking atoms off bare W(110), then modified (added H: 12 in the cell, or 14.2 per nm²), along the normal", "what_changes": "the kicked atoms", "about": "These values are gathered from the members' own records, and the series may have further members that aren't given here. A pair of members is compared in the methods that have both. The methods disagree on it if two put it in opposite orders, each by more than any stated margin, and it's otherwise too close to tell if one is within that margin. Signs are counted likewise. A percentage is null where the mean size is within the margin. Agreement between methods doesn't show that they're right.", "quantities": [{"quantity": "the least kick that takes it off, in eV", "methods_and_checks": ["Molecular dynamics in r²SCAN in VASP, on few k-points, with each threshold found to within 3%. Where surfaces are compared, each has one site, chosen for its few bonds to the host, and beside a foreign atom if any is. It needn't be the easiest site. A group's atoms all get the same velocity, and the threshold for a recoil of just one of them could be quite different. A sample was searched again in other functionals. Three thresholds in r²SCAN were checked against electron-beam damage. A threshold's largest part is the energy to free an atom, which was checked by 24 elements' cohesive energies, without zero-point or spin–orbit terms. In r²SCAN those are a mean of 0.36 eV (6%) off, and the differences between elements 0.51 eV (25%), of which 94% have the right sign. The three thresholds meet the marks that were set beforehand, but those differences miss theirs, of 20%, so a comparison between elemental solids is rough."], "members": [{"member": "H from atom 33, with 3 bonds to W", "r²SCAN": 3.21}, {"member": "W from atom 30, with 13 bonds to H and W", "note": "It probably has to squeeze past another atom.", "r²SCAN": 11.1}, {"member": "WH from atom 30, with 14 bonds to H and W", "note": "W leaves. It probably has to squeeze past another atom.", "r²SCAN": 11.2}]}, {"quantity": "the frozen removal energy, in eV", "methods_and_checks": ["In VASP, on few k-points. The energy to take the kicked atoms far away with every atom frozen, theirs and the slab's, as single points on the r²SCAN structure. The slab and the free atoms are each neutral, and each the lowest that a few starting spins led to. The other methods start from r²SCAN's electronic states, and only rVV10 has long-range dispersion. Nothing relaxes, so it's more than a desorption energy. It can't be measured."], "members": [{"member": "H from atom 33, with 3 bonds to W", "r²SCAN": 3.13, "r²SCAN+rVV10": 3.17, "PBEsol": 3.24, "RPBE": 2.88}, {"member": "W from atom 30, with 13 bonds to H and W", "r²SCAN": 10.0, "r²SCAN+rVV10": 10.4, "PBEsol": 11.41, "RPBE": 9.33}, {"member": "WH from atom 30, with 14 bonds to H and W", "r²SCAN": 10.48, "r²SCAN+rVV10": 10.92, "PBEsol": 11.77, "RPBE": 9.5}], "agreement": {"margin": 0.1, "all methods": {"on_each_member's_sign": {"agree": 3, "disagree": 0}, "on_each_pair's_order": {"agree": 3, "disagree": 0}}, "r²SCAN+rVV10 against r²SCAN": {"on_each_member's_sign": {"agree": 3, "disagree": 0}, "on_each_pair's_order": {"agree": 3, "disagree": 0}, "mean_difference": 0.293, "mean_absolute_difference_as_percent_of_the_mean_size": 3.7, "mean_absolute_difference_in_changes_between_members_as_percent_of_their_mean_size": 5.4}, "PBEsol against r²SCAN": {"on_each_member's_sign": {"agree": 3, "disagree": 0}, "on_each_pair's_order": {"agree": 3, "disagree": 0}, "mean_difference": 0.937, "mean_absolute_difference_as_percent_of_the_mean_size": 11.9, "mean_absolute_difference_in_changes_between_members_as_percent_of_their_mean_size": 17.7}, "RPBE against r²SCAN": {"on_each_member's_sign": {"agree": 3, "disagree": 0}, "on_each_pair's_order": {"agree": 3, "disagree": 0}, "mean_difference": -0.633, "mean_absolute_difference_as_percent_of_the_mean_size": 8.0, "mean_absolute_difference_in_changes_between_members_as_percent_of_their_mean_size": 9.9}}}]}